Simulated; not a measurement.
{"formula": "CsLuCdTe3", "space_group": "Cmcm", "property": "relaxed structure and formation energy", "method": {"name": "r²SCAN+rVV10", "program": "dft", "known_error": "On compounds with a large volume per atom in our tests, it missed measured formation enthalpies by 0.06 eV per atom and volumes by 1.7% on average. Its competing phases and elements may have used any of our builds. Put on one zero, their energies agreed within 0.13 meV per atom in nine of ten, but about one magnetic run in fifty ended in another state."}, "notes": ["A learned potential took the relaxation's first steps, and DFT finished it. No distortion of lower symmetry was looked for, except any that an order of spins or orbitals brings, so the crystal may be unstable against one.", "The values with spin–orbit coupling rest on a further run, with no atom moved. All the others leave it out.", "The hull is built from a list of measured and predicted phases of these elements, in the same method. Most of those were relaxed by a learned potential and then loosely by DFT, which in a few left the potential's cell as it was.", "A label such as Te1 counts that element's sites, in the structure's order.", "The formation energy is relative to bcc Cs, hcp Lu (ferromagnetic in r²SCAN+rVV10, unlike the real metal; the moments lower that metal by about 25 meV per Lu atom), hcp Cd and trigonal Te.", "Our list of phases has no other structure of this formula, so none was compared.", "The gap in r²SCAN+rVV10 is typically 20 to 30% too narrow, by our tests.", "With spin–orbit coupling a gap in r²SCAN+rVV10 is usually too narrow, so it needn't be nearer the real one than the gap without."], "values": {"formation_energy_eV_per_atom": -1.24, "energy_above_hull_meV_per_atom": 0, "cohesive_energy_eV_per_atom": 3.61, "band_gap_eV": 1.81, "gap_is_direct": false, "least_direct_gap_eV": 1.87, "density_g_per_cm3": 6.16, "volume_Å3_per_atom": 36.1, "magnetic_order": "none", "formation_energy_with_spin_orbit_eV_per_atom": -1.232, "band_gap_with_spin_orbit_eV": 1.57, "least_direct_gap_with_spin_orbit_eV": 1.63, "dimensions_of_bonding": 3, "is_polar": false, "nearest_neighbours_Å": {"Cd–Te": 2.78, "Lu–Te": 3.06, "Cs–Te": 3.82}, "neighbours": {"Cs": "8 Te (2 at 3.82, 4 at 3.92 and 2 at 4.01 Å)", "Lu": "6 Te (4 at 3.06 and 2 at 3.10 Å) [LuTe₆ octahedron, angles 85 to 95°]", "Cd": "4 Te (2 at 2.78 and 2 at 2.84 Å) [CdTe₄ tetrahedron, angles 103 to 122°]", "Te1": "2 Cd at 2.84 Å, 2 Lu at 3.10 Å and 2 Cs at 3.82 Å", "Te2": "1 Cd at 2.78 Å, 2 Lu at 3.06 Å and 3 Cs (2 at 3.92 and 1 at 4.01 Å)"}, "shortest_distances_of_other_pairs_Å": {"Lu–Cd": 3.73}, "lowest_mixture_of_other_formulas": [{"formula": "Cs2Cd3Te4", "space_group": "Ibam", "share_of_atoms": 0.5, "formation_energy_eV_per_atom": -0.872, "structure_is_from": "the Materials Project"}, {"formula": "CsLu3Te5", "space_group": "Pnma", "share_of_atoms": 0.5, "formation_energy_eV_per_atom": -1.582, "structure_is_by_analogy": true}], "energy_above_that_mixture_meV_per_atom": -13}, "measured": ["Measured at an unlisted temperature: a = 4.444 Å, b = 16.841 Å and c = 11.672 Å (Liu et al., Inorganic Chemistry, 2008; COD 4304175). The relaxed volume is 0.8% smaller. In the measured cell, the relaxed fractional coordinates put every atom within 0.02 Å of its measured place.", "Measured: density 6.106 g/cm³ (orthorhombic, calculated from X-ray cell).", "Measured: volume 36.40 Å³/atom (293 K, diffraction)."], "structure": {"cell": {"a": 4.438, "b": 16.738, "c": 11.662}, "sites": [["Cs", "4c", 0, 0.2507, 0.25], ["Lu", "4a", 0, 0, 0], ["Cd", "4c", 0, 0.5422, 0.25], ["Te", "4c", 0, 0.9365, 0.25], ["Te", "8f", 0, 0.3771, 0.5419]], "relaxed_in": "r²SCAN+rVV10", "before_relaxation": {"source": "a measured one from the Crystallography Open Database", "space_group": "Cmcm", "cell": {"a": 4.444, "b": 16.841, "c": 11.672}, "sites": [["Cs", "4c", 0, 0.2516, 0.25], ["Lu", "4a", 0, 0, 0], ["Cd", "4c", 0, 0.5412, 0.25], ["Te", "4c", 0, 0.9368, 0.25], ["Te", "8f", 0, 0.3781, 0.5429]]}}, "notes_on_the_results": {"notes": ["Through its 6 Te, Lu shares edges with 2 Lu and 4 Cd, and corners with 2 Lu (Lu–Te–Lu 140°). Through its 4 Te, Cd shares edges with 4 Lu, and corners with 2 Cd (Cd–Te–Cd 103°). That count leaves out Cs.", "The relaxed crystal is itself among the listed phases, one from the Materials Project, and the Materials Project or the COD lists a sample in its space group.", "No moments survive from a start with parallel spins.", "The band gap is indirect, from Γ to the zone-boundary point k = (0, 1, 0). The least direct gap lies at Γ. Here k is in the reciprocal axes of the conventional cell."]}, "run_times": {"relaxation_and_ground_state": ["r²SCAN+rVV10 single point, 2 runs (12 atoms): 18 s (20 k-points) and 26 s (24 k-points, spin-polarised) on 4 vCPUs.", "r²SCAN+rVV10 relaxation, 2 runs (12 atoms): 23 s (120 k-points, 2 steps) and 77 s (24 k-points, 8 steps) on 4 vCPUs.", "r²SCAN+rVV10 single point with band energies, 2 runs (12 atoms, 24 k-points): 22 s (bands at 8 k-points) and 23 s (bands at 48 k-points) on 4 vCPUs (Intel Xeon).", "r²SCAN+rVV10+SOC single point with band energies (12 atoms, 20 k-points, bands at 7 k-points): 74 s on 4 vCPUs (Intel Xeon Platinum 8488C).", "r²SCAN+rVV10+SOC single point with band energies (12 atoms, 20 k-points, with a search for the band edges over many further k-points): 5 s on one H100 GPU.", "Together these used 18 vCPU-minutes and 5 s of an H100."]}}